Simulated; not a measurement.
{"formula": "K2PdSe10", "space_group": "Pbam", "property": "relaxed structure and ground state", "method": {"name": "LDA", "program": "dft", "in_general": "The crystal is relaxed with density functional theory in a plane-wave PAW code, using LDA, the local density approximation, with spin. DFT starts from a learned potential's guess (PET-MAD or PET-OMat) where that lies near the starting structure, and from the starting structure too where the guess goes far. A few collinear magnetic orders are tried wherever a moment survives, and the relaxation keeps the starting symmetry unless such an order lowers it. All this is at 0 K, for perfectly ordered crystals, without zero-point energy, spin–orbit coupling, a Hubbard U or long-range dispersion forces.", "caveats": ["Its PAW files were made for PBE, and in tests two programs' LDA formation energies typically differed by 0.01 eV per atom, and by 0.02 in oxides."]}, "values": {"volume_Å3_per_atom": 26.34, "density_g_per_cm3": 4.73, "formation_energy_eV_per_atom": -0.37, "band_gap_eV": 0.42, "least_direct_gap_eV": 0.42, "magnetic_order": "none"}, "structure": {"cell": {"a": 8.025, "b": 15.941, "c": 10.706}, "sites": [["K", "4g", 0.2228, 0.1252, 0], ["K", "4h", 0.2319, 0.3864, 0.5], ["Pd", "4e", 0, 0, 0.2524], ["Se", "4g", 0.1471, 0.4167, 0], ["Se", "4h", 0.1616, 0.1759, 0.5], ["Se", "8i", 0.0295, 0.8505, 0.2382], ["Se", "8i", 0.1514, 0.6555, 0.3296], ["Se", "8i", 0.193, 0.3234, 0.1688], ["Se", "8i", 0.2012, 0.5144, 0.265]], "relaxed_in": "LDA", "starting_structure": "a measured one from the Crystallography Open Database", "before_relaxation": {"space_group": "Pbam", "cell": {"a": 8.293, "b": 16.432, "c": 10.987}, "sites": [["K", "4g", 0.2224, 0.1256, 0], ["K", "4h", 0.2329, 0.3881, 0.5], ["Pd", "4e", 0, 0, 0.2515], ["Se", "4g", 0.1464, 0.4106, 0], ["Se", "4h", 0.1729, 0.1763, 0.5], ["Se", "8i", 0.0353, 0.8535, 0.2322], ["Se", "8i", 0.1555, 0.6524, 0.3329], ["Se", "8i", 0.1992, 0.3249, 0.1666], ["Se", "8i", 0.2083, 0.5175, 0.2692]]}}, "measured": ["The calculation began from the structure of COD 8107492 (Kim, Zeitschrift für Kristallographie - New Crystal Structures, 2023, doi:10.1515/ncrs-2023-0081)."], "notes_on_the_results": {"notes": ["Relaxed K₂PdSe₁₀: space group Pbam, 52 atoms in the primitive cell, 26.34 Å³ per atom, 4.73 g/cm³", "Neighbours: K1 and K2 have 10 Se at 3.25 to 3.70 Å [2 more Se at 4.21 to 4.26 Å]. Pd has 4 Se (2 at 2.40 and 2 at 2.41 Å) [PdSe₄ square]. Se1, Se2, Se4 and Se5 have 2 Se at 2.37 to 2.39 Å (99 to 106° apart) and 2 K at 3.40 to 3.70 Å. Se3 and Se6 have 1 Se at 2.39 Å, 1 Pd at 2.40 to 2.41 Å (Se–Se–Pd 106 to 107°) and 2 K at 3.25 to 3.44 Å. The shortest K–Pd distance is 3.81 Å.", "Formation energy: −0.370 eV per atom, from bcc K (space group Im-3m), fcc Pd (space group Fm-3m) and trigonal Se (space group P3_121).", "Magnetism: no moments survive from a start with parallel spins.", "Band gap (LDA): 0.42 eV, direct, at Γ."]}, "run_times": {"this_calculation": ["The learned potential PET-MAD, first guess at the structure, which DFT may not use (52 atoms): 24 s on 4 vCPUs (AMD EPYC).", "LDA single point, 3 runs (52 atoms): from 24 s (36 k-points) to 30 s (32 k-points) on 16 vCPUs (AMD EPYC), summing to 80 s.", "LDA relaxation (52 atoms, 18 k-points, 10 steps): 86 s on 16 vCPUs (Intel Xeon).", "LDA single point with band energies, 2 runs (52 atoms, 16 k-points): 20 s (bands at 4 k-points) and 55 s (bands at 42 k-points) on 16 vCPUs (AMD EPYC).", "Together these used 66 vCPU-minutes."]}}